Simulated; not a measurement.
{"series": "Wet etching of B(OH)₂–NHB(NH₂)₂, with 3 further water molecules", "what_changes": "the etchant", "about": "These values are gathered from the members' own records, and the series may have further members that aren't given here. A pair of members is compared in the methods that have both. The methods disagree on it if two put it in opposite orders, each by more than any stated margin, and it's otherwise too close to tell if one is within that margin. Signs are counted likewise. A percentage is null where the mean size is within the margin. Agreement between methods doesn't show that they're right.", "quantities": [{"quantity": "the free-energy barrier at 25 °C, in kJ/mol, as the largest rise from the separate reactants, their complex or an intermediate", "methods_and_checks": ["Each cluster is a free molecule, whose name gives the bond that breaks after a dash, or as atoms 1 and 2 of its SMILES, and one step's rate isn't a film's etch rate. The functionals' values are def2-TZVPD single points by PySCF 2.15.1, in SMD water unless another continuum is named, on B3LYP-D4's structures, which a learned potential proposed, and with B3LYP-D4's vibrations. Any CCSD(T) is Psi4 1.11's DLPNO, with MP2's correction to the basis limit and ωB97M-V's solvation. The separate reactants are the cluster alone, and the etchant with its waters, each at 1 mol/L but for water, which is pure. Every method's barrier is along the path whose top is the lowest found by ωB97M-V, though it may start from a minimum beside that path, and every method's highest free energy is on that same path, which needn't be the lowest by the other methods. These calculations missed their check against measurements. ωB97M-V's barriers are 13 kJ/mol (17%) off on average for molecules in water, and order 49 of 53 clearly different pairs rightly, but its differences are about as far off as the measured ones are large. Against films' etch rates it's 27 kJ/mol (30%) off for Si, Ge and their compounds, and 44 (54%) too low for metals' oxides. It orders only 24 of 35 clear pairs of films rightly, and wrongly makes nitride faster than silica in dilute HF, and Ge slower than Si in H₂O₂.", {"for": ["OH⁻", "H₃O⁺ (hydrolysis)", "water, helped by H₃PO₄"], "about": "Water's own path also runs in such a bath, so a barrier above water's doesn't mean that this etchant slows the step."}, {"for": ["HF with H₃O⁺"], "about": "The etchant's parts start together, and the cost of bringing them together from a dilute bath is left out."}], "members": [{"member": "water", "note": "Associative.", "ωB97M-V": 90.8, "PBE0-D3(BJ)": 77.6, "r²SCAN-D4": 69.0, "LC-ωPBE-D3(BJ)": 81.9, "CCSD(T)": 101.3, "ωB97M-V in C-PCM": 96.0}, {"member": "OH⁻", "note": "Associative.", "ωB97M-V": 62.3, "PBE0-D3(BJ)": 63.0, "r²SCAN-D4": 56.8, "LC-ωPBE-D3(BJ)": 67.1, "CCSD(T)": 68.4, "ωB97M-V in C-PCM": 61.2}, {"member": "H₃O⁺ (hydrolysis)", "note": "Associative.", "ωB97M-V": 43.9, "PBE0-D3(BJ)": 50.9, "r²SCAN-D4": 45.9, "LC-ωPBE-D3(BJ)": 46.0, "CCSD(T)": 48.6, "ωB97M-V in C-PCM": 41.9}, {"member": "HF", "note": "Associative.", "ωB97M-V": 59.5, "LC-ωPBE-D3(BJ)": 60.7, "CCSD(T)": 69.3, "ωB97M-V in C-PCM": 70.4}, {"member": "F⁻", "note": "Associative.", "ωB97M-V": 73.2, "PBE0-D3(BJ)": 72.5, "r²SCAN-D4": 62.2, "LC-ωPBE-D3(BJ)": 81.2, "CCSD(T)": 80.4, "ωB97M-V in C-PCM": 78.0}, {"member": "HF₂⁻", "note": "Associative.", "ωB97M-V": 68.3, "PBE0-D3(BJ)": 69.7, "r²SCAN-D4": 57.8, "LC-ωPBE-D3(BJ)": 73.3, "ωB97M-V in C-PCM": 78.5}, {"member": "HF with H₃O⁺", "note": "Associative. Its zero leaves out the coming together of HF and H₃O⁺ from a dilute bath, whose free energy is +21 kJ/mol by ωB97M-V at 1 mol/L, from three waters round each.", "ωB97M-V": 38.8, "PBE0-D3(BJ)": 44.2, "r²SCAN-D4": 37.2, "LC-ωPBE-D3(BJ)": 40.4, "ωB97M-V in C-PCM": 48.5}, {"member": "H₃PO₄", "note": "Associative.", "ωB97M-V": 37.0, "PBE0-D3(BJ)": 39.9, "r²SCAN-D4": 36.9, "LC-ωPBE-D3(BJ)": 39.9, "ωB97M-V in C-PCM": 39.8}, {"member": "water, helped by H₃PO₄", "note": "Associative.", "ωB97M-V": 45.0, "PBE0-D3(BJ)": 49.3, "r²SCAN-D4": 45.8, "LC-ωPBE-D3(BJ)": 43.1, "ωB97M-V in C-PCM": 46.6}]}, {"quantity": "the path's highest free energy above the separate reactants at 25 °C, in kJ/mol", "methods_and_checks": ["Each cluster is a free molecule, whose name gives the bond that breaks after a dash, or as atoms 1 and 2 of its SMILES, and one step's rate isn't a film's etch rate. The functionals' values are def2-TZVPD single points by PySCF 2.15.1, in SMD water unless another continuum is named, on B3LYP-D4's structures, which a learned potential proposed, and with B3LYP-D4's vibrations. Any CCSD(T) is Psi4 1.11's DLPNO, with MP2's correction to the basis limit and ωB97M-V's solvation. The separate reactants are the cluster alone, and the etchant with its waters, each at 1 mol/L but for water, which is pure. Every method's barrier is along the path whose top is the lowest found by ωB97M-V, though it may start from a minimum beside that path, and every method's highest free energy is on that same path, which needn't be the lowest by the other methods. These calculations missed their check against measurements. ωB97M-V's barriers are 13 kJ/mol (17%) off on average for molecules in water, and order 49 of 53 clearly different pairs rightly, but its differences are about as far off as the measured ones are large. Against films' etch rates it's 27 kJ/mol (30%) off for Si, Ge and their compounds, and 44 (54%) too low for metals' oxides. It orders only 24 of 35 clear pairs of films rightly, and wrongly makes nitride faster than silica in dilute HF, and Ge slower than Si in H₂O₂.", {"for": ["OH⁻", "H₃O⁺ (hydrolysis)", "water, helped by H₃PO₄"], "about": "Water's own path also runs in such a bath, so a barrier above water's doesn't mean that this etchant slows the step."}, {"for": ["HF with H₃O⁺"], "about": "The etchant's parts start together, and the cost of bringing them together from a dilute bath is left out."}], "members": [{"member": "water", "ωB97M-V": 90.8, "PBE0-D3(BJ)": 77.6, "r²SCAN-D4": 69.0, "LC-ωPBE-D3(BJ)": 81.9, "CCSD(T)": 101.3, "ωB97M-V in C-PCM": 96.0}, {"member": "OH⁻", "ωB97M-V": 62.3, "PBE0-D3(BJ)": 63.0, "r²SCAN-D4": 55.7, "LC-ωPBE-D3(BJ)": 67.1, "CCSD(T)": 68.4, "ωB97M-V in C-PCM": 61.2}, {"member": "H₃O⁺ (hydrolysis)", "ωB97M-V": 34.2, "PBE0-D3(BJ)": 38.4, "r²SCAN-D4": 34.8, "LC-ωPBE-D3(BJ)": 39.3, "CCSD(T)": 37.0, "ωB97M-V in C-PCM": 29.6}, {"member": "HF", "ωB97M-V": 59.5, "LC-ωPBE-D3(BJ)": 60.7, "CCSD(T)": 69.3, "ωB97M-V in C-PCM": 70.4}, {"member": "F⁻", "ωB97M-V": 73.2, "PBE0-D3(BJ)": 72.5, "r²SCAN-D4": 62.2, "LC-ωPBE-D3(BJ)": 81.2, "CCSD(T)": 80.4, "ωB97M-V in C-PCM": 78.0}, {"member": "HF₂⁻", "ωB97M-V": 68.3, "PBE0-D3(BJ)": 69.7, "r²SCAN-D4": 57.8, "LC-ωPBE-D3(BJ)": 73.3, "ωB97M-V in C-PCM": 78.5}, {"member": "HF with H₃O⁺", "ωB97M-V": 17.4, "PBE0-D3(BJ)": 23.0, "r²SCAN-D4": 15.9, "LC-ωPBE-D3(BJ)": 24.0, "ωB97M-V in C-PCM": 17.2}, {"member": "H₃PO₄", "ωB97M-V": 37.0, "PBE0-D3(BJ)": 36.8, "r²SCAN-D4": 32.5, "LC-ωPBE-D3(BJ)": 39.9, "ωB97M-V in C-PCM": 39.8}, {"member": "water, helped by H₃PO₄", "ωB97M-V": 39.9, "PBE0-D3(BJ)": 36.7, "r²SCAN-D4": 32.4, "LC-ωPBE-D3(BJ)": 38.3, "ωB97M-V in C-PCM": 45.4}]}, {"quantity": "the free energy of the whole reaction with the neutral reagent, between separate molecules with no explicit water at 25 °C, in kJ/mol", "methods_and_checks": ["Each cluster is a free molecule, whose name gives the bond that breaks after a dash, or as atoms 1 and 2 of its SMILES, and one step's rate isn't a film's etch rate. The functionals' values are def2-TZVPD single points by PySCF 2.15.1, in SMD water unless another continuum is named, on B3LYP-D4's structures, which a learned potential proposed, and with B3LYP-D4's vibrations. Any CCSD(T) is Psi4 1.11's DLPNO, with MP2's correction to the basis limit and ωB97M-V's solvation. The separate reactants are the cluster alone, and the etchant with its waters, each at 1 mol/L but for water, which is pure.", "Against eight measured equilibria, ωB97M-V's net reactions are 28 kJ/mol (109%) too favourable for the four in which HF replaces a borate's OH, and 6 (47%) off on average for the rest.", {"for": ["HF"], "about": "Against the NBS tables (Wagman et al., J. Phys. Chem. Ref. Data 11, Suppl. 2, 1982), ωB97M-V in SMD hydrates a lone HF 14 kJ/mol (43%) too weakly, and a water 4 kJ/mol (16%) too strongly, which by itself makes the side with HF too high."}], "members": [{"member": "water", "ωB97M-V": -36.5, "PBE0-D3(BJ)": -35.4, "r²SCAN-D4": -37.8, "LC-ωPBE-D3(BJ)": -36.9, "CCSD(T)": -33.6, "ωB97M-V in C-PCM": -40.1}, {"member": "HF", "ωB97M-V": -50.8, "PBE0-D3(BJ)": -48.5, "r²SCAN-D4": -54.0, "LC-ωPBE-D3(BJ)": -49.8, "CCSD(T)": -47.4, "ωB97M-V in C-PCM": -51.4}, {"member": "H₃PO₄", "ωB97M-V": -19.2, "PBE0-D3(BJ)": -16.7, "r²SCAN-D4": -19.2, "LC-ωPBE-D3(BJ)": -18.9, "CCSD(T)": -17.4, "ωB97M-V in C-PCM": -22.5}], "agreement": {"margin": 4.0, "all methods": {"on_each_member's_sign": {"agree": 3, "disagree": 0}, "on_each_pair's_order": {"agree": 3, "disagree": 0}}, "PBE0-D3(BJ) against ωB97M-V": {"on_each_member's_sign": {"agree": 3, "disagree": 0}, "on_each_pair's_order": {"agree": 3, "disagree": 0}, "mean_difference": 1.97, "mean_absolute_difference_as_percent_of_the_mean_size": 5.5, "mean_absolute_difference_in_changes_between_members_as_percent_of_their_mean_size": 4.4}, "r²SCAN-D4 against ωB97M-V": {"on_each_member's_sign": {"agree": 3, "disagree": 0}, "on_each_pair's_order": {"agree": 3, "disagree": 0}, "mean_difference": -1.5, "mean_absolute_difference_as_percent_of_the_mean_size": 4.2, "mean_absolute_difference_in_changes_between_members_as_percent_of_their_mean_size": 10.1}, "LC-ωPBE-D3(BJ) against ωB97M-V": {"on_each_member's_sign": {"agree": 3, "disagree": 0}, "on_each_pair's_order": {"agree": 3, "disagree": 0}, "mean_difference": 0.3, "mean_absolute_difference_as_percent_of_the_mean_size": 1.6, "mean_absolute_difference_in_changes_between_members_as_percent_of_their_mean_size": 4.4}, "CCSD(T) against ωB97M-V": {"on_each_member's_sign": {"agree": 3, "disagree": 0}, "on_each_pair's_order": {"agree": 3, "disagree": 0}, "mean_difference": 2.7, "mean_absolute_difference_as_percent_of_the_mean_size": 7.6, "mean_absolute_difference_in_changes_between_members_as_percent_of_their_mean_size": 5.1}, "ωB97M-V in C-PCM against ωB97M-V": {"on_each_member's_sign": {"agree": 3, "disagree": 0}, "on_each_pair's_order": {"agree": 3, "disagree": 0}, "mean_difference": -2.5, "mean_absolute_difference_as_percent_of_the_mean_size": 7.0, "mean_absolute_difference_in_changes_between_members_as_percent_of_their_mean_size": 9.5}}}]}